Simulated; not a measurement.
{"formula": "Sc6CoBi2", "space_group": "P-62m", "property": "Bader charges", "method": {"name": "r²SCAN, with Bader's analysis of the density", "program": "our DFT code", "known_error": "In our tests on over 100 crystals, our DFT code's and VASP's mean charges of an element differed by 0.01 e in the median, and by about 0.3 e at most, in perchlorates, where our DFT code's match a calculation with all the electrons."}, "notes": ["Sites are numbered by element in the order of the structure's list, and are given only where an element's atoms differ by 0.05 e or more.", "A Bader charge is not an oxidation state: in a salt it's usually smaller, and in an alloy it also counts how the atoms share the space.", "Our own script averages the atoms' charges, and gives any maximum of the density on a bond between two like atoms of a non-metal or metalloid to those atoms.", "Electrons between the atoms, as in an electride, count as an atom's unless the density has a maximum there.", "The values leave out spin–orbit coupling.", "The remaining notes are on the crystal's structure and ground state.", "r²SCAN puts the magnetic metals Cr, Fe and Co too low in energy beside many of their compounds, so one that has been made can seem unstable, most of all where that element is among its competing phases.", "r²SCAN can give a metal moments that are too large, or that the real one lacks, and can choose the wrong order."], "values": {"mean_charges_e": {"Sc": 1.27, "Co": -3.43, "Bi": -2.08}, "charges_of_unlike_sites_e": {"Sc1": 1.3, "Sc2": 1.23}, "mean_basin_volumes_Å3": {"Sc": 14.4, "Co": 36.4, "Bi": 41.3}}, "structure": {"cell": {"a": 7.773, "c": 3.924}, "sites": [["Sc", "3f", 0.3861, 0, 0], ["Sc", "3g", 0.7692, 0, 0.5], ["Co", "1a", 0, 0, 0], ["Bi", "2d", "1/3", "2/3", 0.5]], "relaxed_in": "r²SCAN", "starting_structure": "a calculated one, made by putting other elements into a structure from the Materials Project or the Crystallography Open Database and relaxing it with the learned potential PET-OMat"}, "ground_state": {"method": "r²SCAN", "program": "our DFT code", "energy_above_hull_meV_per_atom": 8, "magnetic_order": "ferromagnetic"}, "run_times": {"this_property": ["Our DFT code, r²SCAN single point with Bader charges (9 atoms, 637 k-points, spin-polarised): 52 s on 16 vCPUs (AMD EPYC)."]}}